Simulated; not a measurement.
{"formula": "Ti4SnC2", "space_group": "R-3m", "property": "relaxed structure and formation energy", "method": {"name": "r²SCAN", "program": "dft", "known_error": "On alloys and other crystals with few anions or none in our tests, it missed measured formation enthalpies by 0.05 eV per atom and volumes by 1.5% on average. Its competing phases and elements may have used any of our builds. Put on one zero, their energies agreed within 0.13 meV per atom in nine of ten, but about one magnetic run in fifty ended in another state."}, "notes": ["A learned potential took the relaxation's first steps, and DFT finished it. No distortion of lower symmetry was looked for, except any that an order of spins or orbitals brings, so the crystal may be unstable against one.", "The values with spin–orbit coupling rest on a further run, with no atom moved and the spins started along c. All the others leave it out.", "The hull is built from a list of measured and predicted phases of these elements, in the same method. Most of those were relaxed by a learned potential and then loosely by DFT, which in a few left the potential's cell as it was.", "In our tests the cohesive energies of 22 transition metals missed by 0.4 eV per atom on average, and a compound carries its elements' errors in proportion.", "The states at the Fermi level are averaged over about 0.1 eV.", "A label such as Ti1 counts that element's sites, in the structure's order.", "Our list of phases has no other structure of this formula, so none was compared.", "r²SCAN puts grey tin, the reference for Sn, about 0.1 eV per atom too far below white tin, the metal (against the real difference in Mehl et al., arXiv:2010.07168). So a metal's formation energy can be about 0.1 eV too high for each Sn atom, as our fit to measured intermetallics also finds, with a wide scatter. That changes its energy above the hull only where elemental Sn is a competing phase."], "caution": "Some of these results are doubtful; see the notes after them.", "structure": {"cell": {"a": 3.126, "c": 35.395}, "sites": [["Ti", "6c", 0, 0, 0.1308], ["Ti", "6c", 0, 0, 0.2662], ["Sn", "3a", 0, 0, 0], ["C", "6c", 0, 0, 0.4312]], "relaxed_in": "r²SCAN", "before_relaxation": {"source": "a calculated one from the Alexandria database", "space_group": "R-3m", "cell": {"a": 3.135, "c": 35.509}, "sites": [["Ti", "6c", 0, 0, 0.1308], ["Ti", "6c", 0, 0, 0.2661], ["Sn", "3a", 0, 0, 0], ["C", "6c", 0, 0, 0.4314]]}}, "values": {"formation_energy_eV_per_atom": -0.736, "energy_above_hull_meV_per_atom": 71, "cohesive_energy_eV_per_atom": 6.05, "band_gap_eV": 0.0, "states_at_fermi_level_per_eV_per_atom": 0.46, "unenhanced_sommerfeld_coefficient_mJ_per_K2_per_mol_of_atoms": 1.09, "density_g_per_cm3": 5.56, "volume_Å3_per_atom": 14.26, "magnetic_order": "ferromagnetic", "kind_of_order_is_decided_in_this_method": false, "net_moment_μB_per_formula_unit": 0.29, "formation_energy_with_spin_orbit_eV_per_atom": -0.736, "band_gap_with_spin_orbit_eV": 0.0, "dimensions_of_bonding": 3, "is_polar": false, "nearest_neighbours_Å": {"Ti–C": 2.11, "Ti–Sn": 2.98}, "neighbours": {"Ti1": "3 C at 2.15 Å and 12 Ti (3 at 2.89, 3 at 3.11 and 6 at 3.13 Å)", "Ti2": "3 C at 2.11 Å, 9 Ti (3 at 2.89 and 6 at 3.13 Å) and 3 Sn at 2.98 Å", "Sn": "6 Ti at 2.98 Å and 6 Sn at 3.13 Å [cuboctahedron]", "C": "6 Ti (3 at 2.11 and 3 at 2.15 Å) [CTi₆ octahedron, angles 85 to 96°]"}, "lowest_mixture_of_other_formulas": [{"formula": "Ti3SnC", "space_group": "Cmcm", "share_of_atoms": 0.476, "formation_energy_eV_per_atom": -0.708, "structure_is_from": "Alexandria"}, {"formula": "Ti3SnC2", "space_group": "P6_3/mmc", "share_of_atoms": 0.286, "formation_energy_eV_per_atom": -0.892, "structure_is_from": "the Materials Project"}, {"formula": "Ti3C2", "space_group": "Fddd", "share_of_atoms": 0.238, "formation_energy_eV_per_atom": -0.903, "structure_is_from": "Alexandria"}], "energy_above_that_mixture_meV_per_atom": 71}, "notes_on_the_results": {"notes": ["Through its 3 C, each Ti shares edges with 3 Ti, and corners with 9 Ti (Ti–C–Ti 93 to 178°). That count leaves out Sn.", "The formation energy is relative to ω-Ti (lower in r²SCAN than its usual form), grey Sn and graphite.", "The magnetic order is undecided, since the lowest states are too close to rank with confidence. DFT often gives a metal weak moments that the real one lacks, so this one's may not be real.", "Its states at the Fermi level have no value with spin–orbit coupling, since the ground state and the further runs with it and without it don't all have the same net moment, which may or may not be the coupling's doing."]}, "run_times": {"relaxation_and_ground_state": ["The learned potential PET-MAD, first guess at the structure, which DFT may not use (7 atoms): 14 s on 4 vCPUs (Intel Xeon).", "r²SCAN single point, 10 runs: from 7 s (7 atoms, 361 k-points, light settings) to 23 s (7 atoms, 1,024 k-points, spin-polarised) on 4 vCPUs (AMD EPYC), summing to 2.2 min.", "r²SCAN single point, 2 runs (14 atoms, spin-polarised, light settings): 14 s (200 k-points) and 22 s (196 k-points) on 16 vCPUs (AMD EPYC).", "r²SCAN relaxation (7 atoms, 432 k-points, spin-polarised, 5 steps): 9 s on 16 vCPUs (AMD EPYC).", "r²SCAN single point with band energies (7 atoms, 1,024 k-points, bands at 228 k-points, spin-polarised): 11 s on 16 vCPUs (AMD EPYC).", "r²SCAN single point with density of states (7 atoms, 200 k-points, 1,600-point k-mesh for the density of states, spin-polarised): 10 s on 16 vCPUs (AMD EPYC).", "r²SCAN+SOC single point with density of states (7 atoms, 200 k-points, 1,600-point k-mesh for the density of states): 18 s on 16 vCPUs (AMD EPYC).", "Together these used 32 vCPU-minutes."]}}